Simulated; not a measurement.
{"formula": "SbF4", "space_group": "P2_1/c", "property": "orbital make-up of the electronic states", "method": {"name": "r²SCAN+rVV10, with Löwdin's projections of the states", "program": "our DFT code", "known_error": "In our tests on 61 crystals, our DFT code and VASP agreed within 0.05 eV on a centre and 1 point on a share nine times in ten, but another choice of orbitals often changes a share by 10 to 60% of itself, and typically moves a centre by 0.1 eV, or by 0.3 for an early metal's d and 0.7 for a metal's p."}, "notes": ["Our DFT code projects the states on free atoms' orbitals, made orthogonal by Löwdin's method, and our own script averages over energy, so counts and shares are approximate.", "A shell's centre is the mean energy of the middle 80% of its filled states, over all its element's atoms, and its marks are the means around their 10% and 90% points. Its count includes its share of the bonds, so a formally empty shell has one too.", "What a shell has below the lowest energy that is counted, as in the 2s bands of N, O and F, is left out, so its count can be short.", "Energies are from the valence-band top, and states are counted down to −12 eV, or −17 for Sb 5s. A shell may have gaps between its marks, so its centre is a mean and needn't be a level. Weight in a distant band can pull a mark far out, and the centre too.", "The shares of the highest filled and the lowest empty state are means over any states that are degenerate with them. Those within 0.3 eV can differ, since a flatter band nearby can outweigh that state.", "The rest of the states lies in shells that aren't named, such as most elements' outer s, or in no orbital, as between the atoms.", "These states are calculated without spin–orbit coupling, which would split Sb 5p.", "The remaining notes are on the crystal's structure and ground state.", "The gap of a halide in r²SCAN+rVV10 is typically 25 to 35% too narrow, by our tests."], "structure": {"cell": {"a": 9.214, "b": 11.864, "c": 11.575, "beta": 107.39}, "sites": [["Sb", "4e", 0.1013, 0.1522, 0.3493], ["Sb", "4e", 0.2558, 0.0737, 0.0575], ["Sb", "4e", 0.2773, 0.6628, 0.9589], ["Sb", "4e", 0.304, 0.0956, 0.7087], ["F", "4e", 0.1075, 0.1744, 0.9558], ["F", "4e", 0.1297, 0.6922, 0.0376], ["F", "4e", 0.142, 0.5515, 0.4878], ["F", "4e", 0.1437, 0.0789, 0.174], ["F", "4e", 0.1477, 0.2015, 0.742], ["F", "4e", 0.1469, 0.5391, 0.8735], ["F", "4e", 0.1526, 0.1101, 0.5417], ["F", "4e", 0.1748, 0.7546, 0.8272], ["F", "4e", 0.173, 0.5219, 0.2307], ["F", "4e", 0.3167, 0.158, 0.3991], ["F", "4e", 0.3585, 0.0757, 0.9376], ["F", "4e", 0.3654, 0.5564, 0.0863], ["F", "4e", 0.3599, 0.2058, 0.1292], ["F", "4e", 0.4006, 0.7208, 0.5431], ["F", "4e", 0.4095, 0.5108, 0.6644], ["F", "4e", 0.4192, 0.6188, 0.8807]], "relaxed_in": "r²SCAN+rVV10", "starting_structure": "a measured one from the Crystallography Open Database"}, "values": {"filled_shells": {"Sb 5s": {"electrons_per_atom": 1.2, "centre_eV": -5.79, "lower_mark_eV": -8.9, "upper_mark_eV": -0.3}, "Sb 5p": {"electrons_per_atom": 0.9, "centre_eV": -4.43, "lower_mark_eV": -6.2, "upper_mark_eV": -1.0}, "F 2p": {"electrons_per_atom": 5.6, "centre_eV": -3.08, "lower_mark_eV": -5.7, "upper_mark_eV": -1.8}}, "shares_within_0.3_eV_of_the_valence_band_top_percent": {"F 2p": 45, "Sb 5s": 37, "Sb 5p": 15, "the rest": 3}, "shares_within_0.3_eV_of_the_conduction_band_bottom_percent": {"Sb 5s": 38, "F 2p": 28, "Sb 5p": 25, "the rest": 9}, "shares_of_the_highest_filled_state_percent": {"F 2p": 44, "Sb 5s": 36, "Sb 5p": 17, "the rest": 3}, "shares_of_the_lowest_empty_state_percent": {"Sb 5s": 36, "Sb 5p": 28, "F 2p": 26, "the rest": 10}}, "ground_state": {"method": "r²SCAN+rVV10", "program": "our DFT code", "energy_above_hull_meV_per_atom": 0, "magnetic_order": "none"}, "run_times": {"this_property": ["Our DFT code, r²SCAN+rVV10 single point with density of states (80 atoms, 3×3×3 k-mesh, 175-point k-mesh for the density of states): 8.7 min on 16 vCPUs (AMD EPYC)."]}}